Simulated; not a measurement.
{"film": "amorphous In–Zn oxide (In:Zn = 1:1)", "defect": "an oxygen vacancy", "series": "Oxygen vacancies in amorphous In–Zn oxide (In:Zn = 1:1), from site to site", "method": "Plane-wave PAW DFT in our DFT code, at the one k-point (¼, ¼, ¼) and at the film's own fixed lattice. r²SCAN found the structures, with the middle of a smooth cutoff at 330 eV in the searches and then at 540 eV. HSE06, DD-PBE0 and HISS are single points at those structures, at 510 eV. DD-PBE0 has 1/ε∞ = 0.248 of exact exchange, by the film's calculated ε∞, and HISS is a double range-separated hybrid. An even number of electrons was relaxed without spin, and then tested for a lower magnetic state in r²SCAN, but in the hybrids only at saddles with a narrow gap. \"HSE06, relaxed\" is no single point, but has each structure converged again in HSE06. At each charge DFT relaxed starting structures about the site, and for a full shell that stayed there a learned potential proposed more. The lowest form at the site was taken, which needn't be the lowest in the cell. Where hops were searched, it then settled, step by step, into any lower minimum that it reaches with its electrons kept, either over less than 0.2 eV or, if that minimum is no hop away, by a way no higher than its lowest hop. Values are for the settled form unless they say otherwise. A vacancy lies at that O site of the perfect film which is left over when all O are matched to those by the least movement, so it can move while trapped electrons stay on some of the same metals. An ionised one often settles at another site, and its main level then includes that move. Annealing, which wasn't done, would let an ionised one find lower sites and the glass close up further about it, and so raise its levels. A formation energy has the Fermi level at the conduction edge, counts O from ½O₂ and H from ½H₂ at rest, and has Kumagai and Oba's correction for a charge's images. A level (q/q′) is the Fermi level at which those charges tie. Levels are counted from the same method's conduction edge in the perfect cell, with its atoms at rest, so a negative one is in the gap and a positive one in the band. That edge is at Γ, from a 2×2×2 mesh. Electrons that spread over more than a quarter of the atoms are the band's, and give no value. Atoms' shares and charges, lengths and harmonic wavenumbers are r²SCAN's. A free energy adds the ideal gas and three modes for each atom that comes or goes, and no other change in the film's vibrations or edges. To see whether the glass itself had relaxed, each full shell's form was undone, with any missing O put back in the best of up to 25 holes. A form one hop away wasn't, and may include such a gain. It's the end of one of the lowest few hops, and others may end lower. In, Ga and Zn count as bonded to O within 2.65, 2.35 and 2.5 Å, and to H within 2.45, 2.2 and 2.25. A bond to O is broken or made if it passes that by 0.15 Å on both sides. Coordinates are in Å from the O, the vacant site, the H or the middle of two H.", "film's_making": "The film is modelled by 7 cubic, periodic and stoichiometric cells of 162 atoms, with no surface and no hydrogen of their own. A learned potential cooled each from a melt, at 10 K/ps from 1,900 to 700 K, at no pressure. 5 more of this film's cells were dropped for beginning to crystallise. r²SCAN relaxed the cells to zero pressure, though a cube keeps a shear stress of about 1 GPa, and aged them: it put a vacancy (neutral, and +2) or a proton at each O, or a hydride beside each metal atom, relaxed, undid that and relaxed again, and kept any form that was over 0.04 eV lower with no O–O or metal–metal bond. A wider search can still find lower ones. A sputtered or ALD film isn't made so, and its structure may differ.", "known_errors": "At 34 sites r²SCAN's search was repeated with twice the effort and another seed. Of their 60 forms, 49 kept their energy within 0.05 eV. Seven came out lower, by up to 0.4 eV (about 30% of r²SCAN's gap), and four higher, by up to 0.75. Forms in five compositions were relaxed again in cells eight times as large, in r²SCAN at the lower cutoff and with no new search. Some bare vacancies then gave their electrons to the band, and fell by 0.4 to 1.5 eV (30% of r²SCAN's gap or more), so the small cell can hold forms that a film wouldn't. They were all three neutral ones whose filled level lay within 0.3 eV of the conduction edge, three of 13 from there to 0.7, and seven of nine at +1 within 0.6, but none of 13 deeper forms. With electrons kept at the defect, 39 levels moved by 0.05 eV (root mean square; 4% of that gap), and 81 formation energies by 0.06, but 20 others, in which more than five atoms move over 0.5 Å, by 0.18 (15%). At the same structures, 16 r²SCAN levels differed in VASP by 0.04 eV, and 40 formation energies by 0.07 (root mean squares; 3 and 5% of the gap). From each method's conduction edge, 29 levels lay on average 0.57 eV higher in r²SCAN than in the RPA with G₀W₀'s edge, and 0.40 higher in HSE06 (19 and 14% of G₀W₀'s gap). DD-PBE0's and HISS's differed from the RPA's by 2 and 5% of it (root mean squares), though their gaps are 17% wider. Where the ionised vacancy barely stays at its site, how far it settles depends on the search. ", "lab_check": "We found no measured thermodynamic level or formation energy of this defect in an amorphous film, so those and their trends with composition are unchecked. In crystalline ZnO, each method makes the vacancy deep, with no stable +1 charge, as is observed. Its filled level's depth there was 32% (1.0 eV) less than its absorption peak's energy in HSE06, which misses our bar of 0.8 eV, and 9 to 11% less in DD-PBE0 and HISS. With no bar set, 53 neutral vacancies' filled levels in amorphous InGaZnO₄ were compared with the mean optical depths of states in two sorts of transistor, which were put down to vacancies only by comparison with DFT. On average HSE06's were 17 and 31% too shallow, DD-PBE0's 36 and 13% too deep, and HISS's within 15%. HSE06's gap of amorphous InGaZnO₄ is 21% under measured ones, and DD-PBE0's and HISS's are 8 to 9% over.", "cell": {"atoms": "In36 Zn36 O90", "side_Å": 12.76, "film's_density_g/cm³": 6.32}, "site": "cell 4, site 109 (In4), an O that was chosen at random, apart from its cell's others", "that_O_in_the_perfect_film": {"its_metals_(and_how_many_O_each_has)": "In at 2.09 Å (5 O), In at 2.13 Å (5 O), In at 2.25 Å (5 O), In at 2.26 Å (6 O)", "Bader_charge_e": -1.28, "electron's_potential_energy_over_the_mean_at_O_eV": -0.59, "atoms_within_3.5_Å_xyz": "O 0.00 0.00 0.00; In 1.66 -1.27 0.11; In 0.19 2.12 -0.11; In -0.86 -0.16 2.07; In -1.77 -0.50 -1.32; O -2.40 -0.89 0.90; O 0.03 1.75 2.14; O -0.46 -0.01 -2.89; O -2.19 1.59 -1.26; O 2.27 -0.84 -1.82; O 2.67 0.20 1.56; Zn 1.34 0.63 -2.79; O 0.25 -1.92 2.64; O 0.62 2.51 -2.25"}, "cell's_gap_eV": {"r²SCAN": 0.91, "HSE06": 1.94, "DD-PBE0": 2.61, "HISS": 2.85, "HSE06, relaxed": 2.01}, "calculated_static_permittivity_in_the_correction": 14.6, "charges": [{"charge": "+2", "starting_structures": "28, of which 6 went to another place or bonding", "film's_change": {"furthest_move": "Zn by 1.04 Å", "move_over_0.5_Å": "2 Zn, 1 In and 4 O", "bonds_broken": "1 In–O and 4 Zn–O", "bonds_made": "4 In–O and 2 Zn–O"}, "atoms_within_3.5_Å_xyz": "In 1.53 -1.36 0.33; In -0.01 2.25 -0.23; O -2.25 -0.88 0.63; O -0.50 1.73 1.78; O 0.36 -1.44 2.14; In -1.31 -0.06 2.25; O -1.83 1.57 -1.15; In -2.18 -0.49 -1.55; O 2.09 -0.86 -1.60; O -0.49 -0.20 -2.81; Zn 1.25 0.64 -2.70; O 2.78 0.10 1.44", "formation_energy_eV": {"r²SCAN": 3.25, "HSE06": 3.47, "DD-PBE0": 4.08, "HISS": 4.62, "HSE06, relaxed": 3.53}, "of_which_the_images'_correction_in_r²SCAN_eV": 0.33, "a_lower_form_one_hop_away": {"hop": "the vacancy moves", "barrier_in_r²SCAN_eV": 0.47, "formation_energy_eV": {"r²SCAN": 1.87, "HSE06": 2.18, "DD-PBE0": 2.78, "HISS": 3.41, "HSE06, relaxed": 2.23}}}, {"charge": "+1", "starting_structures": "4", "trapped_electrons": {"of_the_highest_filled_level": "In with 5 O has 22% (and gains 0.39 e), In with 5 O has 6% (and gains 0.12 e)", "closest_of_those_metals": "In–In at 3.68 Å, against 3.70 in the perfect film"}, "film's_change": {"furthest_move": "Zn by 1.02 Å", "move_over_0.5_Å": "2 Zn, 2 In and 3 O", "bonds_broken": "1 In–O and 3 Zn–O", "bonds_made": "3 In–O and 2 Zn–O"}, "trapped_electrons'_Kohn–Sham_level_eV": {"r²SCAN": -0.11, "HSE06": -0.51, "DD-PBE0": -1.12, "HISS": -0.94, "HSE06, relaxed": -0.8}, "formation_energy_eV": {"r²SCAN": 3.45, "HSE06": 3.54, "DD-PBE0": 3.85, "HISS": 4.41, "HSE06, relaxed": 3.53}, "of_which_the_images'_correction_in_r²SCAN_eV": 0.08}, {"charge": "0", "starting_structures": "37", "trapped_electrons": {"of_the_highest_filled_level": "In with 3 O has 22% (and gains 0.81 e), In with 5 O has 5% (and gains 0.19 e)", "closest_of_those_metals": "In–In at 3.23 Å, against 3.70 in the perfect film"}, "film's_change": {"furthest_move": "In by 0.79 Å", "move_over_0.5_Å": "2 In, 1 Zn and 1 O", "bonds_broken": "2 In–O and 1 Zn–O", "bonds_made": "2 In–O and 1 Zn–O"}, "atoms_within_3.5_Å_xyz": "In 1.47 -0.78 0.17; In 0.15 2.14 -0.17; In -0.82 -0.22 2.13; O -2.27 -0.86 0.82; O -1.76 1.55 -1.06; In -2.14 -0.48 -1.46; O 0.03 1.70 2.09; O -0.50 -0.19 -2.82; O 2.24 -0.77 -1.79; Zn 1.24 0.65 -2.80; O 2.78 0.36 1.64; O 0.26 -1.98 2.76", "trapped_electrons'_Kohn–Sham_level_eV": {"r²SCAN": -0.42, "HSE06": -0.98, "DD-PBE0": -1.61, "HISS": -1.48, "HSE06, relaxed": -1.02}, "formation_energy_eV": {"r²SCAN": 3.31, "HSE06": 3.08, "DD-PBE0": 3.09, "HISS": 3.55, "HSE06, relaxed": 3.08}}], "level_(+2/0)_from_the_conduction_edge_eV": {"r²SCAN": 0.03, "HSE06": -0.2, "DD-PBE0": -0.49, "HISS": -0.54, "HSE06, relaxed": -0.22}, "that_level_with_the_lower_forms_one_hop_away_eV": {"r²SCAN": 0.72, "HSE06": 0.45, "DD-PBE0": 0.16, "HISS": 0.07, "HSE06, relaxed": 0.43}, "stable_charge_at_the_conduction_edge,_before_any_hop": {"r²SCAN": "+2", "HSE06": "0", "DD-PBE0": "0", "HISS": "0", "HSE06, relaxed": "0"}, "those_methods_agree_on_it": false, "levels_with_every_charge_at_the_chosen_site_eV": {"(+2/+1)": {"r²SCAN": 0.2, "HSE06": 0.06, "DD-PBE0": -0.22, "HISS": -0.21, "HSE06, relaxed": 0.0}, "(+1/0)": {"r²SCAN": -0.13, "HSE06": -0.46, "DD-PBE0": -0.76, "HISS": -0.86, "HSE06, relaxed": -0.45}}, "correlation_energy_U_there,_the_second_electron's_level_less_the_first's_eV": {"r²SCAN": -0.33, "HSE06": -0.53, "DD-PBE0": -0.54, "HISS": -0.66, "HSE06, relaxed": -0.45}, "notes": ["At charge +2, the film doesn't go back once the defect is undone, but in r²SCAN stays 0.13 eV over where it began.", "At charge +1, in r²SCAN and HSE06, the highest filled level lies over the conduction edge or within 0.6 eV of it, so in a larger cell the band may take its electrons.", "At charge 0, the film doesn't go back once the defect is undone, but in r²SCAN stays 0.13 eV over where it began.", "In HSE06, DD-PBE0, HISS and relaxed HSE06, the other charge is the stable one after that hop."], "note_on_the_runs": "A run of rough relaxations has up to four, with the time of all and the steps of the longest.", "run_times": ["rough r²SCAN relaxations of a search, in our DFT code, 41 runs (161 to 162 atoms): 60 to 658 s each on 8 vCPUs (AMD EPYC).", "relaxations with a learned potential, and not DFT, 2 runs (161 atoms): 6 to 7 s each on one shared H100.", "r²SCAN relaxation and single point, in our DFT code, 5 runs (161 to 162 atoms): 207 to 537 s each on 8 vCPUs (AMD EPYC).", "single points in HSE06, DD-PBE0, HISS, with the search for lower states, in our DFT code, 4 runs (161 to 162 atoms): 40 to 131 s each on one H200.", "HSE06 relaxation and single point, in our DFT code, 4 runs (161 to 162 atoms): 20 to 63 s each on one H200.", "rough r²SCAN relaxations of a search, in our DFT code (161 atoms): 150 s on 4 vCPUs (AMD EPYC).", "the molecule O₂ in each method, in our DFT code (2 atoms): 44 s on one H200.", "r²SCAN force constants by finite differences, in our DFT code (162 atoms): 202 s on 8 vCPUs (AMD EPYC).", "rough r²SCAN relaxations of a search, in our DFT code (162 atoms): 11 s on one H200.", "r²SCAN relaxation and single point, in our DFT code (162 atoms): 17 s on one H200.", "single points in r²SCAN, HSE06, DD-PBE0, HISS, with the search for lower states, in our DFT code (162 atoms): 127 s on one H200.", "single points in HSE06, with the search for lower states, in our DFT code (162 atoms): 40 s on one H200."]}